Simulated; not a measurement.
{"formula": "CuSCN", "space_group": "Pbca", "property": "relaxed structure and ground state", "method": {"name": "rVV10", "program": "VASP 6.6.1", "in_general": "The crystal is relaxed with density functional theory in VASP, a plane-wave PAW code, using rVV10, a nonlocal van der Waals functional, with spin. DFT starts from a learned potential's guess (PET-MAD or PET-OMat) where that lies near the starting structure, and from the starting structure too where the guess goes far. A few collinear magnetic orders are tried wherever a moment survives, and the relaxation keeps the starting symmetry unless such an order lowers it. All this is at 0 K, for perfectly ordered crystals, without zero-point energy, spin–orbit coupling or a Hubbard U. VASP gives the energies, forces and stresses, and our own optimiser moves the atoms and the cell, with the stress corrected for the finite cutoff."}, "structure": {"cell": {"a": 6.646, "b": 11.093, "c": 7.214}, "sites": [["Cu", "8c", 0.1375, 0.1837, 0.1534], ["C", "8c", 0.1377, 0.5767, 0.7954], ["N", "8c", 0.1166, 0.0202, 0.2333], ["S", "8c", 0.1722, 0.7152, 0.8815]], "relaxed_in": "rVV10", "starting_structure": "a calculated one from the Materials Project", "before_relaxation": {"space_group": "Pbca", "cell": {"a": 6.659, "b": 11.005, "c": 7.223}, "sites": [["Cu", "8c", 0.1363, 0.1841, 0.1561], ["C", "8c", 0.1397, 0.5782, 0.7954], ["N", "8c", 0.118, 0.0194, 0.2319], ["S", "8c", 0.1738, 0.7165, 0.8825]]}}, "values": {"volume_Å3_per_atom": 16.62, "density_g_per_cm3": 3.04, "formation_energy_eV_per_atom": 0.14, "band_gap_eV": 2.09, "least_direct_gap_eV": 2.09, "magnetic_order": "none"}, "notes_on_the_results": {"notes": ["Relaxed CuSCN: space group Pbca, 32 atoms in the primitive cell, 16.62 Å³ per atom, 3.04 g/cm³", "Neighbours: Cu has 1 N at 1.91 Å and 3 S at 2.36 Å [CuNS₃ tetrahedron, angles 103 to 116°]. C has 1 N at 1.17 Å and 1 S at 1.67 Å (N–C–S 179°). N has 1 C at 1.17 Å and 1 Cu at 1.91 Å (C–N–Cu 168°). S has 1 C at 1.67 Å and 3 Cu at 2.36 Å. The shortest Cu–Cu distance is 3.60 Å.", "Formation energy: 0.140 eV per atom, from fcc Cu (space group Fm-3m), graphite (space group P6_3/mmc), N₂ molecules and orthorhombic S₈ (space group Fddd).", "Magnetism: no moments survive from a start with parallel spins.", "Band gap (rVV10): 2.09 eV, direct, at Γ."]}, "run_times": {"this_calculation": ["The learned potential PET-MAD, first guess at the structure, which DFT may not use (32 atoms): 11 s on 4 vCPUs (Intel Xeon).", "VASP, rVV10 single point, 2 runs (32 atoms): 2.7 min (12 k-points, spin-polarised, light settings) and 2.8 min (36 k-points) on 32 vCPUs (AMD EPYC).", "The learned potential PET-OMat, finite-difference Hessian to precondition DFT's relaxation (32 atoms): 10 s on 4 vCPUs (Intel Xeon).", "VASP, rVV10 relaxation (32 atoms, 12 k-points, 4 steps): 5.0 min on 32 vCPUs (AMD EPYC).", "VASP, rVV10 single point with band energies (32 atoms, 18 k-points, bands at 48 k-points): 7.5 min on 32 vCPUs (AMD EPYC).", "Together these used 9.6 vCPU-hours."]}}